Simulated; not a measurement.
{"formula": "Co3RuIr3", "space_group": "P6_3/m", "property": "magnetic ground state among collinear orders", "method": {"name": "r²SCAN", "program": "dft", "known_error": "On metals of V to Ni other than oxides and halides in our tests, it told rightly whether a magnet has a net moment or is an antiferromagnet in 82 of 96, made strong magnets' net moments 14% too large on average, and gave moments to 13 of 22 that have no magnetic order. Its competing phases and elements may have used any of our builds. Put on one zero, their energies agreed within 0.13 meV per atom in nine of ten, but about one magnetic run in fifty ended in another state."}, "notes": ["The moments are spins alone, and a site's is that within a sphere whose radius is about 0.4 of its atom's shortest bond.", "The values with spin–orbit coupling rest on a further run, with no atom moved and the spins started along c. All the others leave it out.", "r²SCAN puts the magnetic metals Cr, Fe and Co too low in energy beside many of their compounds, so one that has been made can seem unstable, most of all where that element is among its competing phases.", "Plain r²SCAN's moments in the antiferromagnetic metals that we tested were about right where the measured ones are large, but 1 to 2 μB too high where those are about 2 μB or less. Plain r²SCAN also gives moments, small or large, to many metals that have no magnetic order.", "The magnetic orders were compared without spin–orbit coupling, which is strong on Ru, and can change which is lowest."], "caution": "Some of these results are doubtful; see the notes after them.", "structure": {"cell": {"a": 6.995, "c": 4.265}, "sites": [["Co", "6h", 0.4791, 0.1016, 0.25], ["Ru", "2c", "1/3", "2/3", 0.25], ["Ir", "6h", 0.0489, 0.7995, 0.25]], "relaxed_in": "r²SCAN", "starting_structure": "a calculated one from the Alexandria database"}, "values": {"magnetic_order": "antiferromagnetic", "kind_of_order_is_decided_in_this_method": true, "net_moment_μB_per_formula_unit": 0.0, "site_moments_μB": {"Co": [2.0, -2.0, 1.97, -1.97, 1.9, -1.9], "Ru": [0.89, -0.89], "Ir": [0.4, -0.4, 0.34, -0.34, 0.02, -0.02]}, "with_spin_orbit": {"sizes_of_spin_moments_μB": {"Co": 1.94, "Ru": 0.87, "Ir": {"from": 0.02, "to": 0.36}}}, "without_it_on_the_same_k_points": {"sizes_of_spin_moments_μB": {"Co": 1.96, "Ru": 0.89, "Ir": {"from": 0.03, "to": 0.4}}}, "list_of_orders": [{"order": "the ground state's order (spins opposed in none of the Co–Co pairs at 2.57 Å, none of the Co–Ru pairs at 2.59 Å, 1/3 of the Co–Co pairs at 2.63 Å and 1/3 of the Co–Ru pairs at 4.56 Å)", "energy_meV_per_magnetic_atom": -0.8}, {"order": "parallel spins (0.6 μB on Ru)", "energy_meV_per_magnetic_atom": 0}, {"order": "spins opposed in 1/3 of the Co–Co pairs at 2.57 Å, 1/6 of the Co–Ru pairs at 2.59 Å, 1/3 of the Co–Co pairs at 2.63 Å and 1/6 of the Co–Ru pairs at 4.56 Å (0.4 to 0.8 μB on Ru)", "energy_meV_per_magnetic_atom": 34}]}, "ground_state": {"method": "r²SCAN", "program": "dft", "energy_above_hull_meV_per_atom": 107}, "notes_on_the_results": {"notes": ["By their coarse meshes of k-points, the list's energies can be several meV off.", "Spins are parallel out to 2.58 Å, and opposed in 1/3 of the Co–Co pairs at 2.66 Å and in 1/3 at 3.73 Å.", "This is the lowest state found from 15 collinear starts. The list's distances and energies, per Co, are from rougher runs with fewer k-points, on the structure relaxed from parallel spins. With the two compared states relaxed and with the full k-points, this state lies 6.8 meV per Co below parallel spins. The list leaves out further states, from +35 up.", "In its magnetic order, a distortion shifts atoms by up to 0.02 Å, which is averaged out in the structure that is given."]}}